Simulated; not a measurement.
{"formula": "SrNi4As2", "space_group": "R-3m", "property": "relaxed structure and formation energy", "method": {"name": "r²SCAN", "program": "dft", "known_error": "On compounds other than oxides and halides in our tests, it missed measured formation enthalpies by 0.06 eV per atom and volumes by 1.6% on average. Its competing phases and elements may have used any of our builds. Put on one zero, their energies agreed within 0.13 meV per atom in nine of ten, but about one magnetic run in fifty ended in another state."}, "notes": ["A learned potential took the relaxation's first steps, and DFT finished it. No distortion of lower symmetry was looked for, except any that an order of spins or orbitals brings, so the crystal may be unstable against one.", "The hull is built from a list of measured and predicted phases of these elements, in the same method. Most of those were relaxed by a learned potential and then loosely by DFT, which in a few left the potential's cell as it was.", "In our tests the cohesive energies of 22 transition metals missed by 0.4 eV per atom on average, and a compound carries its elements' errors in proportion.", "The states at the Fermi level are averaged over about 0.1 eV.", "A label such as Ni1 counts that element's sites, in the structure's order.", "Our list of phases has no other structure of this formula, so none was compared."], "structure": {"cell": {"a": 3.987, "c": 23.646}, "sites": [["Sr", "3a", 0, 0, 0], ["Ni", "6c", 0, 0, 0.1455], ["Ni", "6c", 0, 0, 0.4463], ["As", "6c", 0, 0, 0.2442]], "relaxed_in": "r²SCAN", "before_relaxation": {"source": "a calculated one from the Alexandria database", "space_group": "R-3m", "cell": {"a": 4.036, "c": 23.696}, "sites": [["Sr", "3a", 0, 0, 0], ["Ni", "6c", 0, 0, 0.145], ["Ni", "6c", 0, 0, 0.4456], ["As", "6c", 0, 0, 0.2446]]}}, "values": {"formation_energy_eV_per_atom": -0.501, "energy_above_hull_meV_per_atom": 43, "cohesive_energy_eV_per_atom": 4.24, "band_gap_eV": 0.0, "states_at_fermi_level_per_eV_per_atom": 0.59, "unenhanced_sommerfeld_coefficient_mJ_per_K2_per_mol_of_atoms": 1.39, "density_g_per_cm3": 7.23, "volume_Å3_per_atom": 15.5, "magnetic_order": "none", "dimensions_of_bonding": 3, "is_polar": false, "nearest_neighbours_Å": {"Ni–As": 2.34, "Sr–As": 3.12}, "neighbours": {"Sr": "6 As at 3.12 Å [SrAs₆ octahedron, angles 79 to 101°]", "Ni1": "4 As (1 at 2.34 and 3 at 2.66 Å) and 6 Ni (3 at 2.43 and 3 at 2.51 Å) [NiAs₄ tetrahedron, uneven bonds, angles 97 to 120°]", "Ni2": "3 As at 2.37 Å and 4 Ni (3 at 2.43 and 1 at 2.54 Å)", "As": "7 Ni (1 at 2.34, 3 at 2.37 and 3 at 2.66 Å) and 3 Sr at 3.12 Å"}, "shortest_distances_of_other_pairs_Å": {"Sr–Ni": 3.44, "Sr–Sr": 3.99}, "lowest_mixture_of_other_formulas": [{"formula": "SrNi5As3", "space_group": "Cmcm", "share_of_atoms": 0.714, "formation_energy_eV_per_atom": -0.551, "structure_is_from": "the Materials Project"}, {"formula": "Ni", "share_of_atoms": 0.175}, {"formula": "Sr4As3", "space_group": "Pbam", "share_of_atoms": 0.111, "formation_energy_eV_per_atom": -1.353, "structure_is_from": "the Materials Project"}], "energy_above_that_mixture_meV_per_atom": 43}, "notes_on_the_results": {"notes": ["Through its 6 As, Sr shares faces with 2 Ni, edges with 6 Sr and 6 Ni, and corners with 24 Ni. Through its 4 As, Ni1 shares a face with 1 Sr, edges with 6 Ni, and corners with 9 Sr and 12 Ni (Ni–As–Ni 76 to 136°). Through its 3 As, Ni2 shares edges with 3 Sr and 3 Ni, and corners with 3 Sr and 12 Ni (Ni–As–Ni 76 to 136°).", "The formation energy is relative to fcc Sr (ferromagnetic in r²SCAN, unlike the real metal; the moments lower that metal by about 8 meV per Sr atom), ferromagnetic fcc Ni and black As (not its usual form).", "The relaxed crystal is itself among the listed phases, one from Alexandria.", "No lower state came from starting with parallel or opposed spins. The first, coarse run had moments, which died in the relaxation."]}, "run_times": {"relaxation_and_ground_state": ["The learned potential PET-OMat, first guess at the structure, which DFT may not use (7 atoms): 9 s on 4 vCPUs (AMD EPYC).", "r²SCAN single point, 10 runs: from 7 s (7 atoms, 392 k-points, light settings) to 20 s (14 atoms, 196 k-points, spin-polarised, light settings) on 4 vCPUs (AMD EPYC), summing to 2.3 min.", "r²SCAN single point (14 atoms, 196 k-points, spin-polarised, light settings): 11 s on 16 vCPUs (AMD EPYC).", "r²SCAN relaxation, 2 runs (7 atoms, 392 k-points, spin-polarised, 7 steps): 13 to 21 s each on 16 vCPUs (AMD EPYC).", "r²SCAN single point with band energies (7 atoms, 400 k-points, bands at 276 k-points): 9 s on 16 vCPUs (AMD EPYC).", "Together these used 24 vCPU-minutes."]}}